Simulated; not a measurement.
{"formula": "Sc12Fe6Al", "space_group": "Im-3", "property": "Bader charges", "method": {"name": "r²SCAN, with Bader's analysis of the density", "program": "our DFT code", "known_error": "In our tests on over 100 crystals, our DFT code's and VASP's mean charges of an element differed by 0.01 e in the median, and by about 0.3 e at most, in perchlorates, where our DFT code's match a calculation with all the electrons."}, "notes": ["A Bader charge is not an oxidation state: in a salt it's usually smaller, and in an alloy it also counts how the atoms share the space.", "Our own script averages the atoms' charges, and gives any maximum of the density on a bond between two like atoms of a non-metal or metalloid to those atoms.", "Electrons between the atoms, as in an electride, count as an atom's unless the density has a maximum there.", "The remaining notes are on the crystal's structure and ground state.", "r²SCAN puts the magnetic metals Cr, Fe and Co too low in energy beside many of their compounds, so one that has been made can seem unstable, most of all where that element is among its competing phases.", "r²SCAN can give a metal moments that are too large, or that the real one lacks, and can choose the wrong order."], "structure": {"cell": {"a": 9.067}, "sites": [["Sc", "24g", 0, 0.1927, 0.2909], ["Fe", "12e", 0.1187, 0, 0.5], ["Al", "2a", 0, 0, 0]], "relaxed_in": "r²SCAN", "starting_structure": "a calculated one from the Alexandria database"}, "values": {"mean_charges_e": {"Sc": 1.19, "Fe": -1.89, "Al": -2.93}, "mean_basin_volumes_Å3": {"Sc": 14.6, "Fe": 25.9, "Al": 42.6}}, "ground_state": {"method": "r²SCAN", "program": "our DFT code", "energy_above_hull_meV_per_atom": 110, "magnetic_order": "ferromagnetic"}, "run_times": {"this_property": ["Our DFT code, r²SCAN single point with Bader charges (19 atoms, 256 k-points, spin-polarised): 26 s on 16 vCPUs (AMD EPYC)."]}}